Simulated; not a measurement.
{"formula": "MgZr2Pd2", "space_group": "P4/mbm", "property": "Bader charges", "method": {"name": "r²SCAN, with Bader's analysis of the density", "program": "our DFT code", "known_error": "In our tests on over 100 crystals, our DFT code's and VASP's mean charges of an element differed by 0.01 e in the median, and by about 0.3 e at most, in perchlorates, where our DFT code's match a calculation with all the electrons."}, "notes": ["A Bader charge is not an oxidation state: in a salt it's usually smaller, and in an alloy it also counts how the atoms share the space.", "Our own script averages the atoms' charges, and gives any maximum of the density on a bond between two like atoms of a non-metal or metalloid to those atoms.", "Electrons between the atoms, as in an electride, count as an atom's unless the density has a maximum there."], "structure": {"cell": {"a": 7.61, "c": 3.341}, "sites": [["Mg", "2a", 0, 0, 0], ["Zr", "4h", 0.1689, 0.6689, 0.5], ["Pd", "4g", 0.3703, 0.8703, 0]], "relaxed_in": "r²SCAN", "starting_structure": "a calculated one from the Alexandria database"}, "values": {"mean_charges_e": {"Mg": 1.35, "Zr": 1.44, "Pd": -2.12}, "mean_basin_volumes_Å3": {"Mg": 8.2, "Zr": 16.2, "Pd": 28.0}}, "ground_state": {"method": "r²SCAN", "program": "our DFT code", "energy_above_hull_meV_per_atom": 0, "magnetic_order": "none"}, "run_times": {"this_property": ["Our DFT code, r²SCAN single point with Bader charges (10 atoms, 450 k-points): 38 s on 4 vCPUs (Intel Xeon)."]}}